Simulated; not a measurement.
{"formula": "Sr3In2Al2", "space_group": "C2/m", "property": "plasma frequency and Fermi velocity", "method": {"name": "r²SCAN", "program": "The DFT code and BoltzTraP2 26.3.1", "known_error": "In our tests on 28 metals, its plasma frequencies missed the measured ones by 13% in the median and were mostly too high, most of all in the magnets Fe and FeSn, at 1.7 and 2.6 times the measured."}, "notes": ["BoltzTraP2 interpolated the bands from 765 irreducible k-points. The sums over the Fermi surface are at 300 K, without spin–orbit coupling. The plasma frequency is Drude's, unscreened. All electrons are taken to have one mean free path λ, which isn't calculated. Correlations that make electrons heavier are left out."], "values": {"plasma_frequency_eV": 2.77, "rms_fermi_velocity_1e5_m_per_s": 4.85, "resistivity_times_mean_free_path_1e-16_ohm_m2": 32.9, "lowest_plasma_frequency_eV": 1.39, "highest_plasma_frequency_eV": 4.15, "resistivity_times_mean_free_path_along_best_axis_1e-16_ohm_m2": 15.6, "resistivity_times_mean_free_path_along_worst_axis_1e-16_ohm_m2": 107}, "structure": {"cell": {"a": 12.488, "b": 4.464, "c": 8.992, "beta": 115.06}, "sites": [["Sr", "2a", 0, 0, 0], ["Sr", "4i", 0.1919, 0, 0.6458], ["In", "4i", 0.4784, 0, 0.6637], ["Al", "4i", 0.3021, 0, 0.0642]], "relaxed_in": "r²SCAN", "starting_structure": "a calculated one from the Alexandria database"}, "ground_state": {"method": "r²SCAN", "program": "dft", "energy_above_hull_meV_per_atom": 24, "magnetic_order": "none"}, "notes_on_the_results": {"notes": ["The plasma frequency is 4.15 eV along b, 1.94 at 10° from the normal to the ab plane and 1.39 at 10° from a, with a root mean square of 2.77. On their own k-mesh, these sums have 0.40 states per eV and atom at the Fermi level.", "The resistivity times λ is 15.6 × 10⁻¹⁶ Ω m² along b, 56.6 at 11° from c and 107 at 11° from the normal to the bc plane, with a harmonic mean of 32.9."]}, "run_times": {"this_property": ["r²SCAN single point with band energies, 5 runs (7 atoms, 240 k-points): from 10 s (bands at 112 k-points) to 17 s (bands at 765 k-points) on 16 vCPUs (AMD EPYC), summing to 63 s.", "BoltzTraP2, band interpolation and Boltzmann transport, 3 runs (7 atoms, 5 bands): from 3 s (112 irreducible k-points) to 5 s (765 irreducible k-points) on 4 vCPUs (Intel Xeon), summing to 11 s.", "Together these used 18 vCPU-minutes."]}}